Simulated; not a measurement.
{"formula": "Ce2VO2Se2", "space_group": "C2/m", "property": "relaxed structure and formation energy", "method": {"name": "r²SCAN", "program": "dft", "known_error": "On compounds other than oxides and halides in our tests, it missed measured formation enthalpies by 0.06 eV per atom and volumes by 1.6% on average. Its competing phases and elements may have used any of our builds. Put on one zero, their energies agreed within 0.13 meV per atom in nine of ten, but about one magnetic run in fifty ended in another state."}, "notes": ["A learned potential took the relaxation's first steps, and DFT finished it. No distortion of lower symmetry was looked for, except any that an order of spins or orbitals brings, so the crystal may be unstable against one.", "The hull is built from a list of measured and predicted phases of these elements, in the same method. Most of those were relaxed by a learned potential and then loosely by DFT, which in a few left the potential's cell as it was.", "In our tests the cohesive energies of 22 transition metals missed by 0.4 eV per atom on average, and a compound carries its elements' errors in proportion.", "Our list of phases has no other structure of this formula, so none was compared.", "r²SCAN leaves the 4f electron of trivalent Ce at the Fermi level, which can make an insulator a metal. A partly filled 4f shell has several states in r²SCAN, and a calculation can end in one that is up to 0.1 eV per atom above the lowest.", "Beside the open 4f shell of trivalent Ce, Eu or Yb, the gap in r²SCAN usually opens at the 4f levels, and was 4 to 8 times too narrow in our tests on five oxides.", "r²SCAN can choose the wrong magnetic order, or give one to a crystal that really has none.", "The moment on Ce is the spin alone, without the orbital moment, which opposes the spin and is usually larger."], "caution": "Some of these results are doubtful; see the notes after them.", "structure": {"cell": {"a": 11.713, "b": 3.92, "c": 7.03, "beta": 122.33}, "sites": [["Ce", "4i", 0.1954, 0, 0.7421], ["V", "2a", 0, 0, 0], ["O", "4i", 0.1988, 0, 0.0822], ["Se", "4i", 0.4438, 0, 0.6942]], "relaxed_in": "r²SCAN", "before_relaxation": {"source": "a calculated one from the Alexandria database", "space_group": "C2/m", "cell": {"a": 11.665, "b": 3.905, "c": 7.064, "beta": 121.8}, "sites": [["Ce", "4i", 0.1892, 0, 0.741], ["V", "2a", 0, 0, 0], ["O", "4i", 0.2038, 0, 0.0875], ["Se", "4i", 0.4418, 0, 0.6878]]}}, "values": {"formation_energy_eV_per_atom": -2.677, "energy_above_hull_meV_per_atom": 0, "cohesive_energy_eV_per_atom": 6.01, "band_gap_eV": 0.64, "gap_is_direct": false, "least_direct_gap_eV": 0.71, "density_g_per_cm3": 6.34, "volume_Å3_per_atom": 19.48, "magnetic_order": "ferromagnetic", "kind_of_order_is_decided_in_this_method": false, "net_moment_μB_per_formula_unit": 5.0, "dimensions_of_bonding": 3, "is_polar": false, "nearest_neighbours_Å": {"V–O": 2.08, "Ce–O": 2.29, "V–Se": 2.72}, "neighbours": {"Ce": "3 O (2 at 2.29 and 1 at 2.37 Å) and 5 Se (1 at 3.10, 2 at 3.25 and 2 at 3.40 Å) [CeO₃Se₅ square antiprism; 1 more Se at 3.96 Å]", "V": "2 O at 2.08 Å (180° apart) and 4 Se at 2.72 Å [VO₂Se₄ octahedron]", "O": "1 V at 2.08 Å and 3 Ce (2 at 2.29 and 1 at 2.37 Å)", "Se": "2 V at 2.72 Å (92° apart) and 5 Ce (1 at 3.10, 2 at 3.25 and 2 at 3.40 Å)"}, "shortest_distances_of_other_pairs_Å": {"Ce–V": 3.6, "Ce–Ce": 3.7, "V–V": 3.92}, "lowest_mixture_of_other_formulas": [{"formula": "Ce2O2Se", "space_group": "P-3m1", "share_of_atoms": 0.714, "formation_energy_eV_per_atom": -3.317, "structure_is_from": "the Materials Project"}, {"formula": "VSe", "space_group": "P6_3/mmc", "share_of_atoms": 0.286, "formation_energy_eV_per_atom": -1.059, "structure_is_from": "the Materials Project"}], "energy_above_that_mixture_meV_per_atom": -5}, "notes_on_the_results": {"notes": ["Another state ties with parallel spins, which are shown by convention.", "Through its 3 O and 5 Se, Ce shares faces with 3 Ce and 1 V, edges with 6 Ce and 3 V, and corners with 4 Ce and 4 V. Through its 2 O and 4 Se, V shares faces with 2 Ce, edges with 6 Ce and 2 V, and corners with 8 Ce.", "The formation energy is relative to fcc Ce, bcc V, O₂ molecules and trigonal Se.", "The relaxed crystal is itself among the listed phases, one from Alexandria.", "The magnetic order is undecided, since the lowest states are too close to rank with confidence.", "The gap depends on the order: in r²SCAN and on the same k-points, another state, with opposed spins and no net moment, has a gap that is 0.17 eV wider.", "The band gap is indirect, from a point near k = (0, 0.46, 0) to a point near k = (0.58, 0, −0.5). Both edges of the gap belong to the majority spin. The least direct gap within one spin lies at a point near k = (0.42, 0, −0.5). Here k is in the reciprocal axes of the conventional cell."]}, "run_times": {"relaxation_and_ground_state": ["The learned potential PET-OMat, first guess at the structure, which DFT may not use (7 atoms): 13 s on 4 vCPUs (AMD EPYC).", "r²SCAN single point, 9 runs (7 atoms): from 7 s (135 k-points, light settings) to 37 s (288 k-points, spin-polarised) on 4 vCPUs, summing to 3.2 min.", "r²SCAN single point, 13 runs (spin-polarised): from 11 s (14 atoms, 80 k-points, light settings) to 40 s (28 atoms, 48 k-points, light settings) on 16 vCPUs (AMD EPYC), summing to 3.7 min.", "r²SCAN relaxation, 2 runs (spin-polarised): 14 s (7 atoms, 144 k-points, 6 steps) and 25 s (14 atoms, 80 k-points, 5 steps) on 16 vCPUs (AMD EPYC).", "r²SCAN single point (7 atoms, 135 k-points, spin-polarised, light settings): 5.4 min on 4 vCPUs (Intel Xeon).", "r²SCAN single point with band energies, 2 runs (7 atoms, 288 k-points, spin-polarised): 11 s (bands at 26 k-points) and 23 s (bands at 255 k-points) on 16 vCPUs (AMD EPYC).", "Together these used 1.9 vCPU-hours."]}}